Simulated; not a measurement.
{"property": "capture of carriers at a defect's level", "host": "tetragonal SrTiO₃", "formula": "SrTiO3", "space_group": "I4/mcm", "defect": "Al on a site of Ti", "symbol": "Al_Ti", "level": "(0/-1)", "series": ["Capture at the levels of Al_Ti in tetragonal SrTiO₃", "Capture at the (0/-1) level of Al_Ti in tetragonal SrTiO₃, alone and with a neighbouring defect", "Capture at the (0/-1) level of defects on a site of Ti in tetragonal SrTiO₃", "Capture at the (0/-1) level of Al on a cation's site, in several hosts"], "method": "Every value is calculated by DFT, and not measured, in our plane-wave PAW DFT code. Each is under its method's name: the screened hybrid HSE06; DD-r²SCAN, which is r²SCAN with a share of 1/ε∞ = 0.177 of unscreened exact exchange; the middle-range hybrid HISS; or plain r²SCAN, whose gap is too narrow. The cell has 130 sites, on r²SCAN's lattice, with one mean-value k-point and smooth cutoffs centred on 510 eV (HSE06 and HISS) and 540 eV (DD-r²SCAN and r²SCAN). Each charge's start came from a search of many sites, shapes and spins in r²SCAN and HSE06, on an earlier build. HSE06 relaxed those starts. To find two states that a downhill path joins, one charge's structure is then given the other charge and relaxed. Each method relaxed both states at those spins, and followed each along the line through the minima, with closed shells kept unpolarised. Lower electronic states were searched for at both minima's structures, and not at the other points. The points take a looser SCF tolerance than the default, which moved a test's energy by under 0.2 meV. Where the carrier leaves its orbital on the defect, the difference of the two curves is extended as a straight line. Levels have Kumagai and Oba's correction (Phys. Rev. B 89, 195205), and count from that method's own band edges. The ions beyond the cell are added, as a second vibration that a point charge displaces, to the relaxation energies, Huang–Rhys factors, light, barriers and cross-sections. Cross-sections follow Alkauskas, Yan and Van de Walle (Phys. Rev. B 90, 075202), on each method's anharmonic curves. All take HSE06's electron–phonon coupling with the bands within 26 meV of the edge, uncorrected for the cell's charge, and a point charge's Sommerfeld factor at HSE06's harmonic mean mass. That analysis is by our own code. There is no spin–orbit coupling, dispersion term, vibrational entropy or narrowing of the gap by vibrations.", "lab_check": {"result": "This kind missed most of the marks that were set before it was compared with measurements. Only its levels passed. The figures are HSE06's, mostly for Si, Ge and GaN, and no gate oxide or silicon nitride was checked.", "levels": "Passed in HSE06 and DD-r²SCAN, and missed in the other two. 55 of 57 were found, and missed by 0.13 eV on average (10% of the gap), and by up to 0.67. DD-r²SCAN's missed by 0.13, HISS's by 0.18 and r²SCAN's by 0.28. Differences within a host missed by 0.14 eV, which is 90% of their mean size, though those over 0.2 eV had the right sign in 93% of pairs. The only three in oxides (Ga₂O₃ and ZnO) were all about 0.4 eV too shallow (34 to 71% of their depth). HSE06's gaps of GaN and AlN are 8% too narrow, and the other hybrids' 5 to 16% too wide. Oxides' gaps may be further off.", "relaxation_energies": "Missed. 20 were too large by 0.17 eV on average (53% of the measured mean), as an offset and not a factor, and the other hybrids' were larger still. In GaN about 0.07 eV of that comes from how the measured ones are defined. Changes within a host were good to 28%, and those over 0.1 eV had the right sign in 96% of pairs. Ten phonon energies were 37% too low, largely as they leave out the ions beyond the cell.", "light": "Missed. All 16 energies were too low, by 0.45 eV on average (17%; DD-r²SCAN's missed by 12% and HISS's by 11%) and by up to 1.3 in ZnO, though changes over 0.2 eV within a host all had the right sign. Ten widths in GaN were within 11% on average, but their order was unreliable.", "cross_sections": "Missed badly. 30 of 44 got a value. The 16 that release under three times their relaxation energy were off by a median factor of 10, and by up to 10⁵. The other 14 were off by a median factor of about 6,000, and by up to 10¹⁰ or more, nearly all too low, as were all 7 at attractive centres.", "barriers": "Missed. The cross-sections' own had a value for only 11, which missed by 0.02 eV on average, or as much as their size. Of the 16 classical barriers on the curves, 8 were under 0.1 eV, and the rest were 0.12 to 2.3 eV. So a high barrier or a small cross-section here doesn't show that the real capture is slow."}, "known_error": "A random sample, of 69 levels of 25 defects, was repeated in HSE06 in a cell about twice as large, at one k-point. In gaps over 2 eV the levels moved by 0.3% of the gap on average, the relaxation energies by 1.5% of their mean and the barriers by 5% of theirs. In narrower gaps those were 1.3%, 7% and 27%, the last mostly in a few cases. Cross-sections typically moved under twofold, but at worst by over 10⁵ (in Ge). By the later, fuller set of those repeats, about one in nine distances between the minima, and one in seven Huang–Rhys factors, moved by 10% or more. Searching 26 crossings in all coordinates changed their barriers by about 20% of their mean, and lowered 5 by over 0.1 eV. In a small cell, VASP's HSE06 repeated 172 sums of the two relaxation energies to 0.3% of their mean in the wider gaps, and to 0.5% in the narrower. In one more it ended in another electronic state, and was 55% higher. A barrier that rests on an extended curve is rough. Searching 61 defects again, with three times the random moves, found a lower state at 7 of their 183 stable charges (4%).", "definitions": "Q is the mass-weighted distance along the straight line from the higher charge's minimum (x = 0) to the lower's (x = 1). A charge's relaxation energy is its energy at the other's structure above its own minimum. Its phonon energy is from the cell's curvature along Q about that minimum, and its Huang–Rhys factor counts the phonons in its relaxation. A barrier on the curves is the least classical energy at which the two states meet, with the carrier at its band's edge. Tunnelling or a crossing off the line can make a real activation energy far lower, and a repulsive centre's field adds to it. Marcus's is (released − λ)²/4λ, for the mean relaxation energy λ, where the two are within twofold. A capture is inverted if it releases more than the final charge's relaxation energy. Light's energies are vertical ones, between the level and that band's edge. They're given where they lie in the gap and both charges keep the carrier on the defect, and don't show that it glows. A width is at half height, for a Gaussian. It takes one vibration along the line for all those in the cell, and so is narrower than they would give wherever soft and stiff ones both take part. A cross-section is for direct capture by many phonons alone, into one final structure, and is the coefficient over √(3kT/m), with the density-of-states mass. It leaves out capture through excited or hydrogen-like states, other vibrations, Auger capture and light, so a real one can be far larger. The carrier is taken to be in its band, though many oxides trap holes by themselves. A host's atom between the sites, with an empty site beside it, has sometimes just swung aside by about 1 Å, with its bonds whole. A small v is a vacancy.", "notes_with_values_in_HSE06_unless_they_name_another_method": ["This host has a very soft polar vibration, so its values depend more than most on the cell and the lattice.", "Some of these results are doubtful; see the notes after them."], "band_gap_eV": {"HSE06": 3.35, "DD-r²SCAN": 3.75, "HISS": 4.06, "r²SCAN": 2.3}, "level_above_valence_band_eV": {"HSE06": 0.31, "DD-r²SCAN": 0.55, "HISS": 0.75}, "distance_between_the_minima_u½Å": {"HSE06": 2.65, "DD-r²SCAN": 3.09, "HISS": 2.56}, "longest_move_of_an_atom_Å": {"HSE06": 0.15, "DD-r²SCAN": 0.17, "HISS": 0.17}, "part_of_each_relaxation_energy_from_ions_beyond_the_cell_eV": 0.31, "states": [{"charge": 0, "net_spin_μB": 1, "structure_in_HSE06": "One Al lies on a 6-fold site of Ti, with 6 O at 1.88 to 1.96 Å.", "relaxation_is_a_rough_one_from_an_extended_curve_in": "HSE06, DD-r²SCAN and HISS", "relaxation_energy_eV": {"HSE06": 0.94, "DD-r²SCAN": 1.02, "HISS": 1.29}, "phonon_energy_meV": {"HSE06": 30, "DD-r²SCAN": 28, "HISS": 39}, "Huang_Rhys_factor": {"HSE06": 24.0, "DD-r²SCAN": 29.0, "HISS": 28.0}}, {"charge": -1, "net_spin_μB": 0, "structure_in_HSE06": "One Al lies on a 6-fold site of Ti, with 6 O at 1.92 to 1.96 Å.", "relaxation_energy_eV": {"HSE06": 1.18, "DD-r²SCAN": 1.24, "HISS": 1.41}, "phonon_energy_meV": {"HSE06": 34, "DD-r²SCAN": 30, "HISS": 40}, "Huang_Rhys_factor": {"HSE06": 29.0, "DD-r²SCAN": 34.0, "HISS": 31.0}}], "electron_capture": {"reaction": "Al_Ti(0) + e⁻ → Al_Ti(-1)", "centre": "neutral", "energy_released_eV": {"HSE06": 3.04, "DD-r²SCAN": 3.2, "HISS": 3.31}, "Marcus's_barrier_eV": {"HSE06": 0.93, "DD-r²SCAN": 0.95, "HISS": 0.71}, "emitted_light_eV": {"HSE06": 1.86, "DD-r²SCAN": 1.96, "HISS": 1.9}, "its_width_at_0_K_eV": {"HSE06": 0.56, "DD-r²SCAN": 0.55, "HISS": 0.6}, "direct_multiphonon_cross_section_at_300_K_cm²": {"HSE06": 6.5e-23, "DD-r²SCAN": 1e-23, "HISS": 8.2e-23}, "its_range_among_the_hybrids_in_decades": 0.9, "in_HSE06": {"coupling_eV_per_u½Å": 0.02, "coupling_taken_at": "Al_Ti(0)", "Sommerfeld_factor_at_300_K": 1.0, "coefficient_at_300_K_cm³_per_s": 7.5e-16, "cross_section_cm²": {"150 K": 6e-24, "450 K": 7.2e-22}, "its_activation_energy_near_300_K_eV": 0.13}}, "hole_capture": {"reaction": "Al_Ti(-1) + h⁺ → Al_Ti(0)", "centre": "attractive", "energy_released_eV": {"HSE06": 0.31, "DD-r²SCAN": 0.55, "HISS": 0.75}, "barrier_rests_on_an_extended_curve_in": "HSE06, DD-r²SCAN and HISS", "barrier_on_the_curves_eV": {"DD-r²SCAN": 0.06, "HISS": 0.07}, "Marcus's_barrier_eV": {"HSE06": 0.13, "DD-r²SCAN": 0.07, "HISS": 0.07}, "absorbed_light_that_frees_the_carrier_eV": {"HSE06": 1.49, "DD-r²SCAN": 1.79, "HISS": 2.16}, "doubts_on_the_cross_section": "An attractive centre often captures much faster through its hydrogen-like states.", "direct_multiphonon_cross_section_at_300_K_cm²": {"HSE06": 1.1e-15, "DD-r²SCAN": 1.2e-14, "HISS": 6.3e-15}, "its_range_among_the_hybrids_in_decades": 1.0, "in_HSE06": {"coupling_eV_per_u½Å": 0.049, "coupling_taken_at": "Al_Ti(0)", "Sommerfeld_factor_at_300_K": 1.3, "coefficient_at_300_K_cm³_per_s": 7.5e-09, "cross_section_cm²": {"150 K": 4.2e-16, "450 K": 2e-15}, "its_activation_energy_near_300_K_eV": 0.04}}, "agreement_between_methods": {"the_level_lies": {"in the gap's lower half": "HSE06, DD-r²SCAN and HISS"}, "the_lower_barrier_on_the_curves_is": {"the hole's": "HSE06, DD-r²SCAN and HISS"}, "the_electron's_capture_is": {"inverted": "HSE06, DD-r²SCAN and HISS"}, "the_hole's_capture_is": {"not inverted": "HSE06, DD-r²SCAN and HISS"}, "range_of_λ_among_the_hybrids_as_percent_of_its_mean": 24}, "atoms_in_HSE06": {"orbital_that_takes_the_carrier": "By Löwdin's projections at x = 0.5 and one k-point, which can make like atoms differ, it has 47% on O4 (mostly p), 10% on O2 (mostly p), 8% on O7 (mostly p), 8% on O8 (mostly p) and 7% on O3 (mostly p), and 8% on the half of the atoms that is furthest from the defect.", "bonds_and_near_distances_that_change_most_Å_from_0_to_-1": ["O4–Ti1 2.163 → 1.923", "Ti1–O9 1.821 → 2.003", "O8–Sr9 2.830 → 2.667", "O7–Sr8 2.933 → 2.798", "Sr7–O10 2.757 → 2.871", "O9–Ti2 2.076 → 1.966"], "columns": "atom | place at x = 0, in Å from the defect's middle | move to x = 1, in Å | moments at x = 0 and 1, in μB | Bader charges likewise", "nearest_atoms": ["Al1 | 0.00 0.00 0.00 | -0.01 -0.01 0.10 | 0.01 0.00 | 2.59 2.59", "O1 | 0.01 0.05 -1.88 | 0.02 0.01 0.01 | 0.00 0.00 | -1.46 -1.44", "O2 | -1.35 -1.33 0.11 | -0.04 -0.01 -0.08 | 0.09 0.00 | -1.44 -1.47", "O3 | 1.38 1.32 0.15 | 0.04 0.00 -0.04 | 0.07 0.00 | -1.43 -1.44", "O4 | 0.03 -0.04 1.93 | -0.01 -0.02 0.10 | 0.68 0.00 | -1.03 -1.47", "O5 | -1.34 1.40 0.06 | 0.03 0.01 0.04 | 0.00 0.00 | -1.44 -1.46", "O6 | 1.37 -1.40 -0.01 | -0.03 -0.01 0.05 | 0.00 0.00 | -1.43 -1.44", "Sr1 | 2.75 -0.01 -1.83 | -0.01 -0.01 0.00 | 0.00 0.00 | 1.64 1.63", "Sr2 | -0.02 2.75 -1.84 | 0.00 -0.02 0.01 | 0.00 0.00 | 1.64 1.63", "Sr3 | -0.03 -2.77 -1.84 | 0.01 0.01 0.00 | 0.00 0.00 | 1.64 1.63", "Sr4 | -2.78 -0.01 -1.83 | 0.01 -0.01 0.01 | 0.00 0.00 | 1.64 1.63", "Sr5 | -0.02 2.77 2.07 | 0.01 -0.05 -0.01 | 0.00 0.00 | 1.64 1.63", "Sr6 | -0.01 -2.79 2.06 | -0.01 0.06 -0.01 | 0.00 0.00 | 1.64 1.63", "Sr7 | 2.79 -0.02 2.07 | -0.07 0.01 -0.01 | 0.00 0.00 | 1.64 1.63", "Ti1 | -0.02 0.02 4.09 | -0.01 -0.01 -0.14 | -0.01 0.00 | 2.38 2.40", "O7 | 1.36 1.36 3.83 | 0.01 0.06 0.10 | 0.06 0.00 | -1.34 -1.36", "O8 | -1.30 -1.39 3.89 | 0.01 -0.05 0.14 | 0.06 0.00 | -1.34 -1.36", "Ti2 | -0.04 -0.01 7.98 | -0.01 0.01 -0.07 | 0.00 0.00 | 2.40 2.40", "O9 | 0.01 0.06 5.91 | 0.03 0.01 0.04 | 0.00 0.00 | -1.32 -1.37", "O10 | 4.20 -1.41 3.99 | 0.03 -0.02 0.05 | 0.00 0.00 | -1.35 -1.35", "Sr8 | -0.03 2.78 6.00 | 0.00 -0.04 -0.03 | 0.00 0.00 | 1.64 1.64", "Sr9 | -0.02 -2.78 5.99 | 0.00 0.03 -0.02 | 0.00 0.00 | 1.64 1.64"]}, "curves_in_HSE06": {"columns": "x | Q in u½Å | the cell's energy in eV above its own minimum, of Al_Ti(0) | of Al_Ti(-1). Brackets mark a point that the curve leaves out, as one charge's electrons are changing their state there or before it, and a dash one that wasn't obtained.", "points": ["-1.54 | -4.08 | 2.633 | 5.935", "-1.18 | -3.13 | 1.428 | 4.221", "-0.81 | -2.16 | 0.627 | 2.853", "-0.46 | -1.21 | 0.182 | 1.822", "0.00 | 0.00 | 0.000 | 0.869", "0.25 | 0.66 | 0.045 | 0.497", "0.50 | 1.33 | 0.156 | 0.226", "0.75 | 1.99 | (0.273) | 0.058", "1.00 | 2.65 | (0.321) | 0.000", "1.39 | 3.69 | (0.498) | 0.160", "1.75 | 4.63 | (0.961) | 0.632", "2.08 | 5.51 | – | 1.437", "2.40 | 6.36 | – | 2.644"]}, "host_crystal": {"primitive_cell_Å": ["-5.5178 0.0000 0.0000", "0.0000 -5.5178 0.0000", "2.7589 2.7589 3.9129"], "supercell_matrix": [[-2, 1, 0], [-1, -1, 1], [2, 1, 3]], "nearest_image_Å": 12.3, "means_over_directions_in_r²SCAN": {"optical_permittivity": 5.65, "static_permittivity": 335.0, "mean_longitudinal_optical_phonon_meV": 91}, "masses_of_one_band_and_valley_in_HSE06": {"electron": {"density_of_states": 1.0, "harmonic_mean": 0.59}, "hole": {"density_of_states": 3.2, "harmonic_mean": 1.2}}}, "notes_on_the_results": {"notes_with_values_in_HSE06_unless_they_name_another_method": ["Al_Ti(0) is never the lowest charge (a negative U), by at least 0.02 eV: +1 and -1 are equal at 0.33 eV from the valence band's edge.", "In r²SCAN a carrier spread over the cell on relaxing, so there are no values.", "With no defect, this host traps two holes in HSE06 as an O–O bond, and this level is little deeper than that, if at all. ", "In the search for starts, HSE06's perfect cell of this host gained energy by distorting, and a defect's two charges may take unequal parts of that gain."]}, "run_times": ["HSE06 relaxation and search for lower electronic states in our DFT code, 3 runs (130 atoms): 25 to 35 s each on one H100.", "HSE06 in our DFT code: both charges' relaxations, the points of both curves, and the searches for lower electronic states (130 atoms): 176 s on one H100.", "HSE06 relaxation of the perfect supercell, and band edges in the primitive cell, in our DFT code (130 atoms): 22 s on one H100.", "HSE06 electron–phonon couplings with the band edges in our DFT code (130 atoms): 87 s on one H100.", "DD-r²SCAN in our DFT code: both charges' relaxations, the points of both curves, and the searches for lower electronic states (130 atoms): 265 s on one H100.", "DD-r²SCAN relaxation of the perfect supercell, and band edges in the primitive cell, in our DFT code (130 atoms): 32 s on one H100.", "HISS in our DFT code: both charges' relaxations, the points of both curves, and the searches for lower electronic states (130 atoms): 275 s on one H100.", "HISS relaxation of the perfect supercell, and band edges in the primitive cell, in our DFT code (130 atoms): 38 s on one H100.", "r²SCAN in our DFT code: both charges' relaxations, the points of both curves, and the searches for lower electronic states (130 atoms): 656 s on 32 vCPUs (Intel Xeon 6975P-C).", "r²SCAN relaxation of the perfect supercell, and band edges in the primitive cell, in our DFT code (130 atoms): 18 s on 32 vCPUs (Intel Xeon)."]}